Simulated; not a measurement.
{"formula": "CsHgGeSe3", "space_group": "C2/m", "property": "band gap", "method": {"name": "HSE06, without phonons or spin–orbit coupling, but for the values that name the coupling", "program": "dft", "known_error": "In our tests on 150 semiconductors to which it gave 1 to 4 eV, HSE06 missed the measured gap by 0.3 eV on average, and was up to about 1 eV too narrow in ionic ones."}, "notes": ["HSE06's band edges were sought on its k-mesh, at points where the ground state's bands lie at or near their edges, and where its own levels pointed to a narrower gap. So a place that symmetry doesn't fix is usually taken from those bands, and is only rough.", "The change that spin–orbit coupling makes to the gap is from HSE06 made self-consistent with it.", "In our tests on 16 gaps under 4 eV, HSE06 with the coupling was 0.2 eV narrower than measured on average, and it can be 1 eV narrower in an ionic crystal.", "Coordinates of k are in the reciprocal axes of the conventional cell."], "structure": {"cell": {"a": 12.813, "b": 7.659, "c": 8.173, "beta": 106.6}, "sites": [["Cs", "4i", 0.1666, 0, 0.7245], ["Hg", "4g", 0, 0.2596, 0], ["Ge", "4i", 0.4963, 0, 0.6479], ["Se", "4i", 0.3386, 0, 0.1425], ["Se", "8j", 0.1, 0.2427, 0.313]], "relaxed_in": "r²SCAN+rVV10", "starting_structure": "a calculated one from the Alexandria database"}, "values": {"band_gap_eV": 2.14, "gap_type": "indirect", "valence_top_at": "Γ", "conduction_bottom_at": "zone-boundary point k = (1, 0, −0.5)", "least_direct_gap_eV": 2.37, "least_direct_gap_at": "near k = (0.2, 0, −0.21)", "band_gap_with_spin_orbit_eV": 2.09, "least_direct_gap_with_spin_orbit_eV": 2.33}, "ground_state": {"method": "r²SCAN+rVV10", "program": "dft", "energy_above_hull_meV_per_atom": 39, "band_gap_eV": 1.6, "band_gap_with_spin_orbit_eV": 1.56, "magnetic_order": "none"}, "run_times": {"this_property": ["HSE06 single point with band energies, 2 runs (12 atoms): 10 s (15 k-points, bands at 2 k-points) and 41 s (3×3×3 k-mesh, bands at 7 k-points) on 16 vCPUs.", "HSE06+SOC single point with band energies (12 atoms, 15 k-points, bands at 2 k-points): 86 s on 32 vCPUs (Intel Xeon).", "Together these used 59 vCPU-minutes."]}}